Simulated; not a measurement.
{"formula": "CoRh2Ir2", "space_group": "Immm", "property": "a calculation that gave no result", "of": {"calculation": "magnetocrystalline anisotropy", "settings": {"functional": "r2SCAN", "self-consistent": false}}, "method": {"name": "magnetocrystalline anisotropy, for the crystal as relaxed in r²SCAN", "program": "dft"}, "notes": ["The remaining notes are on the crystal's structure and ground state.", "r²SCAN puts the magnetic metals Cr, Fe and Co too low in energy beside many of their compounds, so one that has been made can seem unstable, most of all where that element is among its competing phases.", "r²SCAN can give a metal moments that are too large, or that the real one lacks, and can choose the wrong order."], "structure": {"cell": {"a": 2.68, "b": 3.749, "c": 13.348}, "sites": [["Co", "2a", 0, 0, 0], ["Rh", "4i", 0, 0, 0.1976], ["Ir", "4i", 0, 0, 0.4036]], "relaxed_in": "r²SCAN", "starting_structure": "a calculated one from the Alexandria database"}, "ground_state": {"method": "r²SCAN", "program": "dft", "energy_above_hull_meV_per_atom": 43, "magnetic_order": "antiferromagnetic"}, "notes_on_the_results": {"notes": ["The anisotropy is not settled, since the finest k-mesh gives K = 1.27 MJ/m³, but only to within about 0.52. Spin–orbit coupling is added to the collinear state by second variation. In r²SCAN the spin moments within atomic spheres are Co ±1.93, Rh ±0.07, Ir ±0.16 μB. The finest k-mesh has 7,560 points, with 83 empty bands and a smearing of 0.1 eV."]}, "run_times": {"this_calculation": ["r²SCAN single point with force-theorem magnetic anisotropy, 3 runs (10 atoms, 280 k-points, spin-polarised): from 44 s to 6.0 min (7,560-point k-mesh for the non-self-consistent bands) on 16 vCPUs (AMD EPYC), summing to 9.1 min.", "pymatgen, Ewald sums of magnetic dipoles: 1 s on 4 vCPUs (AMD EPYC).", "Together these used 2.4 vCPU-hours."]}}